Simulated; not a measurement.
{"formula": "BaCu2Al3", "space_group": "Cmcm", "property": "electric field gradients and quadrupole couplings", "method": {"name": "r²SCAN", "program": "dft", "known_error": "In our tests on 74 crystals, 83 quadrupole couplings of various elements lay typically 10% from the measured ones, and within 25% four times in five, though small ones can be far off."}, "notes": ["The gradients are for atoms at rest. Vzz is the tensor's principal value of largest size. A coupling is the size of eQVzz/h, for the isotope's tabulated quadrupole moment Q (Stone, IAEA, INDC(NDS)-0833, 2021). A site's number counts its element's sites in the structure's order."], "caution": "Some of these results are doubtful; see the notes after them.", "structure": {"cell": {"a": 10.898, "b": 8.097, "c": 5.183}, "sites": [["Ba", "4c", 0, 0.1479, 0.25], ["Cu", "8e", 0.3027, 0, 0], ["Al", "4c", 0, 0.5739, 0.25], ["Al", "8g", 0.202, 0.7709, 0.25]], "relaxed_in": "r²SCAN", "starting_structure": "a calculated one from the Open Quantum Materials Database"}, "values": {"sites": {"Ba": {"Vzz_1e21_V_per_m2": -10.5, "asymmetry": 0.03, "isotope": "137Ba", "quadrupole_coupling_size_MHz": 59.7, "highest_NQR_line_MHz": 29.8}, "Cu": {"Vzz_1e21_V_per_m2": -1.76, "asymmetry": 0.38, "Vzz_axis": "towards a neighbouring Cu", "isotope": "63Cu", "quadrupole_coupling_size_MHz": 9.36, "highest_NQR_line_MHz": 4.79}, "Al1": {"Vzz_1e21_V_per_m2": -1.2, "asymmetry": 0.8, "isotope": "27Al", "quadrupole_coupling_size_MHz": 4.27, "highest_NQR_line_MHz": 1.17}, "Al2": {"Vzz_1e21_V_per_m2": 2.17, "asymmetry": 0.74, "isotope": "27Al", "quadrupole_coupling_size_MHz": 7.69, "highest_NQR_line_MHz": 2.12}}}, "ground_state": {"method": "r²SCAN", "program": "dft", "energy_above_hull_meV_per_atom": 0, "magnetic_order": "none"}, "notes_on_the_results": {"notes": ["At Cu, a coarser mesh of k-points changes the gradient by 8%.", "By Löwdin's projections, Cu's d orbitals hold 9.71 electrons, and dxy + dx²−y² − (dxz + dyz)/2 − dz² is −0.01, with z along the axis of Vzz. These counts move charge from anions to cations, so they compare only between sites with like neighbours, and to about 0.03 electron. A positive imbalance makes Vzz more positive, but uneven p orbitals, which aren't counted, often outweigh it.", "At Ba, Al1 and Al2, a coarser mesh of k-points may change the gradient by up to a quarter, or by 0.04 × 10²¹ V/m² where it is small.", "Where the asymmetry is near 1, Vzz's sign and axis say little."]}, "run_times": {"this_property": ["r²SCAN single point with electric field gradients (12 atoms, 768 k-points): 14 s on 16 vCPUs (AMD EPYC).", "r²SCAN single point with electric field gradients (12 atoms, 360 k-points): 23 s on 4 vCPUs (AMD EPYC).", "r²SCAN single point (12 atoms, 360 k-points): 36 s on 4 vCPUs (AMD EPYC).", "Together these used 7.7 vCPU-minutes."]}}